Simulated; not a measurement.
{"formula": "PtCrSbO6", "space_group": "P4_2nm", "property": "orbital make-up of the electronic states", "method": {"name": "r²SCAN+U (U = 1 eV on Cr), with Löwdin's projections of the states", "program": "our DFT code", "known_error": "In our tests on eleven compounds of Cr to Ni, VASP's U, which acts on other orbitals than our DFT code's, gave the d states 1 to 9 points more of the valence edge, in one made the lowest empty state another band's, and moved the d states' centre up by up to 0.4 eV and the anion's p down by up to 0.6 in the five where those were compared, while another choice of orbitals often changes a share by 10 to 60% of itself."}, "notes": ["Our DFT code projects the states on free atoms' orbitals, made orthogonal by Löwdin's method, and our own script averages over energy, so counts and shares are approximate.", "A shell's centre is the mean energy of the middle 80% of its filled states, over all its element's atoms, and its marks are the means around their 10% and 90% points. Its count includes its share of the bonds, so a formally empty shell has one too.", "What a shell has below the lowest energy that is counted, as in the 2s bands of N, O and F, is left out, so its count can be short.", "Energies are from the valence-band top, and states are counted down to −12 eV, or −17 for Sb 5s. A shell may have gaps between its marks, so its centre is a mean and needn't be a level. Weight in a distant band can pull a mark far out, and the centre too.", "The U lowers the filled states of the shell that it acts on and raises the empty ones, so these figures depend on its size.", "The shares of the highest filled and the lowest empty state are means over any states that are degenerate with them. Those within 0.3 eV can differ, since a flatter band nearby can outweigh that state.", "The rest of the states lies in shells that aren't named, such as most elements' outer s, or in no orbital, as between the atoms. Most metals' empty p shells aren't projected on, so their neighbours' counts and shares take in part of that weight.", "These states are calculated without spin–orbit coupling, which would split Pt 5d and Sb 5p.", "The remaining notes are on the crystal's structure and ground state.", "In our tests on oxides, the gap in r²SCAN with a U missed measured ones by 0.5 eV on average, and was about as often too wide as too narrow.", "r²SCAN+U can choose the wrong magnetic order, or give one to a crystal that really has none."], "values": {"filled_shells": {"Pt 5d": {"electrons_per_atom": 7.6, "centre_eV": -4.04, "lower_mark_eV": -7.3, "upper_mark_eV": -0.8}, "Cr 3d": {"electrons_per_atom": 4.0, "centre_eV": -2.54, "lower_mark_eV": -6.0, "upper_mark_eV": -0.4}, "Sb 5s": {"electrons_per_atom": 0.7, "centre_eV": -9.19, "lower_mark_eV": -9.9, "upper_mark_eV": -4.2}, "Sb 5p": {"electrons_per_atom": 1.0, "centre_eV": -6.04, "lower_mark_eV": -7.8, "upper_mark_eV": -2.6}, "O 2p": {"electrons_per_atom": 5.0, "centre_eV": -4.05, "lower_mark_eV": -7.3, "upper_mark_eV": -1.3}}, "shares_within_0.3_eV_of_the_valence_band_top_percent": {"O 2p": 50, "Cr 3d": 29, "Pt 5d": 18, "Sb 5p": 1, "the rest": 3}, "shares_within_0.3_eV_of_the_conduction_band_bottom_percent": {"Pt 5d": 37, "O 2p": 23, "Cr 3d": 16, "Sb 5s": 7, "Sb 5p": 1, "the rest": 16}, "shares_of_the_highest_filled_state_percent": {"O 2p": 51, "Cr 3d": 28, "Pt 5d": 18, "Sb 5p": 1, "the rest": 3}, "shares_of_the_lowest_empty_state_percent": {"Pt 5d": 38, "O 2p": 24, "Cr 3d": 11, "Sb 5s": 10, "Sb 5p": 1, "the rest": 16}}, "structure": {"cell": {"a": 4.579, "c": 9.303}, "sites": [["Pt", "2a", 0, 0, 0], ["Cr", "2a", 0, 0, 0.3335], ["Sb", "2a", 0, 0, 0.6657], ["O", "4c", 0.1924, 0.1924, 0.1694], ["O", "4c", 0.1917, 0.1917, 0.4995], ["O", "4c", 0.194, 0.194, 0.8314]], "relaxed_in": "r²SCAN+U (U = 1 eV on Cr)", "starting_structure": "a calculated one from the Alexandria database"}, "ground_state": {"method": "r²SCAN+U", "program": "our DFT code", "energy_above_hull_meV_per_atom": 0, "magnetic_order": "antiferromagnetic"}, "run_times": {"this_property": ["Our DFT code, r²SCAN+U single point with density of states (36 atoms, 4×4×4 k-mesh, 9×9×9 k-mesh for the density of states, spin-polarised): 1.9 min on 16 vCPUs (AMD EPYC)."]}}